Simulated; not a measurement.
{"formula": "CaVSiO5", "space_group": "C2/c", "property": "magnetic ordering temperature, exchange couplings and magnons", "method": {"name": "r²SCAN+U (U = 1 eV on V) fit to collinear orders' energies, with a classical Monte Carlo", "program": "The DFT code and UppASD 6.0.2", "known_error": "On oxides and fluorides with a U it was mostly too low, and came within a quarter of the measured ordering temperature for 7 of 9 in our first test but only 1 of 11 in a second, where it gave 0.1 to 2 times the measured one, and it was far too high for a ferromagnetic iodide."}, "notes": ["These values belong to the calculated collinear order, which may well not be the real one, and another order would have others.", "The couplings are from the energies of collinear orders, with the relaxed crystal held. 19 runs were made, in cells of up to 32 atoms. The k-meshes have 48 to 96 points.", "The magnons are from linear spin-wave theory without anisotropy.", "The Curie–Weiss temperature is much rougher than an ordering temperature, and can have the wrong sign where couplings compete.", "A coupling's neighbours are the number of such pairs that an atom of its first site has, on average.", "With the same couplings, quantum spins S would have mean-field and Curie–Weiss temperatures (S + 1)/S times as large as these classical ones.", "With a U the couplings and magnons may still be too strong. Classical spins order too low, which can hide that in the temperature.", "The remaining notes are on the crystal's structure and ground state.", "r²SCAN+U can choose the wrong magnetic order, or give one to a crystal that really has none.", "A U can give moments to a compound with one d electron that really has none, as it does the metal SrVO₃, and VO₂, whose ions really pair."], "caution": "The crystal's structure or ground state is in some doubt; see the notes after the results.", "values": {"neel_temperature_K": null, "mean_field_temperature_K": 24, "curie_weiss_temperature_K": 16, "model_keeps_the_order": true, "magnon_bandwidth_meV": 22, "fastest_magnon_speed_km_per_s": 2.7, "slowest_magnon_speed_km_per_s": 0.22, "mean_spins_with_what_they_induce_μB": {"V": 1.0}, "chief_couplings": [{"pair": "V–V", "distance_Å": 3.46, "neighbours": 2, "spins": "parallel", "J_meV": 2.51}, {"pair": "V–V", "distance_Å": 5.43, "neighbours": 2, "spins": "opposed", "J_meV": -0.82}, {"pair": "V–V", "distance_Å": 5.43, "neighbours": 2, "spins": "opposed", "J_meV": 0.1}, {"pair": "V–V", "distance_Å": 5.69, "neighbours": 4, "spins": "opposed", "J_meV": 0.11}, {"pair": "V–V", "distance_Å": 6.06, "neighbours": 2, "spins": "parallel", "J_meV": -0.1}, {"pair": "V–V", "distance_Å": 6.91, "neighbours": 2, "spins": "parallel", "J_meV": 0.19}]}, "structure": {"cell": {"a": 6.534, "b": 8.67, "c": 6.91, "beta": 113.41}, "sites": [["Ca", "4e", 0, 0.3318, 0.25], ["V", "4a", 0, 0, 0], ["Si", "4e", 0, 0.6822, 0.25], ["O", "4e", 0, 0.0637, 0.25], ["O", "8f", 0.1037, 0.2111, 0.6155], ["O", "8f", 0.1854, 0.4346, 0.911]], "relaxed_in": "r²SCAN+U (U = 1 eV on V)", "starting_structure": "a calculated one from the Materials Project"}, "ground_state": {"method": "r²SCAN+U", "program": "dft", "energy_above_hull_meV_per_atom": 0, "magnetic_order": "antiferromagnetic", "kind_of_order_is_decided_in_this_method": false}, "notes_on_the_results": {"notes": ["They are fitted to E = −Σ J e·e over pairs of unit vectors, so a positive J favours parallel spins. There are 7 couplings, out to 6.9 Å, which take in those of longer bonds. Of the couplings, 1 is too small to tell from none, and taken as none. The fit misses the energies by 0.03 meV per spin, where those energies span 6.2 meV per spin.", "All of one atom's couplings add up to: V +6.18 meV. In such a sum each counts as positive where it favours this order. In the model, parallel spins lie 0.99 meV per spin above this order, with the structure held.", "In the model this order is stable against every small turn, so no spiral, canting or other order lies lower.", "In a classical Monte Carlo (UppASD) it orders at 9.6 K, against 24 K in mean field. In one direction the order has next to no stiffness, so the Monte Carlo's figure depends much on the shape of the sample that was simulated, and isn't given as a value.", "The remaining notes are on the crystal's structure and ground state.", "The magnetic order is undecided, since the lowest states are too close to rank with confidence.", "The gap depends on the order: in r²SCAN+U and on the same k-points, another state, with a net moment of 1.0 μB per formula unit, has a gap that is 0.28 eV narrower."]}, "run_times": {"this_property": ["r²SCAN+U single point, 18 runs (spin-polarised): from 11 s (32 atoms, 48 k-points) to 33 s (32 atoms, 64 k-points) on 16 vCPUs (AMD EPYC), summing to 6.9 min.", "r²SCAN+U single point (16 atoms, 96 k-points, spin-polarised): 29 s on 4 vCPUs (AMD EPYC).", "UppASD, classical Heisenberg Monte Carlo temperature scan with the model's ground state and spin waves (4 spins and 28 couplings per cell, supercells of some thousands of spins): 21 s on 16 vCPUs (AMD EPYC).", "Together these used 2.0 vCPU-hours."]}}